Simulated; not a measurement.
{"material": "amorphous Hf₇₁Ta₁₂Al₁₀Zr₇ oxide", "family": "amorphous high-κ oxides", "design": {"base": "Hf", "second": "Al", "second_percent": 10, "third": "Ta", "third_percent": 12, "fourth": "Zr", "fourth_percent": 7, "nitrogen": 0}, "nominal_atomic_percent": {"Al": 3.32, "Hf": 23.59, "O": 66.78, "Ta": 3.99, "Zr": 2.33}, "method": "One cell of this glass, which learned potentials quenched from the melt and DFT then relaxed. One cell's values scatter about the glass's. Springs kept the hot anions from pairing. So fast a quench leaves more disorder than a real glass has, and the composition may really crystallise or unmix. VASP then calculated the cells in r²SCAN+rVV10 at one k-point, without spin. A cell counts as relaxed if no force is over 0.15 eV/Å. A learned potential proposes how the ions follow a strain or a field, and directions in which it slides are pinned. That can leave one cell's modulus a fifth too high. The moduli are Voigt's averages, an upper bound. Neighbours are counted within 1.32 times the cation's usual distance to its three nearest anions, and their means are over the cations. The mean bond length averages each kind of bond's median. The formation energy is from the elements' crystals and molecules, whose runs had their own cutoff and k-meshes, with no correction. The electrons' responses are plain r²SCAN's. The spectrum is of independent electrons on a finer mesh, with the empty bands raised by HSE06's shift. Tauc's line is fitted where α is 30,000 to 200,000 per cm, and no gap is given where it ends well below the cells' lowest transitions. The index is at 633 nm, from ε∞ in a finite field, with that spectrum's dispersion.", "check_against_measurements": {"summary": "Against measurements on dense films and bulk glasses of oxides and oxynitrides, this method's mean error, and its root-mean-square error in a change, were: density 1% low and 5% (45 cases); Young's modulus 18% low and 21% (29 cases); index 1% high and 3% (34 cases); dielectric constant κ 3% low and 37% (76 cases); Tauc gap 13% low and 23% (31 cases, and 1 with no value). Over amorphous materials of all sorts, they were 1% high and 2% for 50 bond lengths, and 1% high and 13% for 53 coordination numbers. No formation energy or thermal conductivity was compared.", "properties": {"density": {"bar": "met", "least_change_taken_as_resolved": "12%"}, "Young's modulus": {"bar": "missed, with an error in a change of 21% (23% among films), against a bar of 11% and 64% for predicting no change", "least_change_taken_as_resolved": "26%"}, "refractive index": {"bar": "missed, with an error in a change of 4.1% among films, against a bar of 3.5% and 19% for predicting no change", "least_change_taken_as_resolved": "7%"}, "dielectric constant κ": {"bar": "missed, with an error in a change of 37% (45% among films), against a bar of 15% and 90% for predicting no change", "least_change_taken_as_resolved": "57%"}, "Tauc gap": {"bar": "missed, with an error in a change of 23%, against a bar of 9% and 39% for predicting no change", "least_change_taken_as_resolved": "26%"}, "mean bond length": {"bar": "missed, with an error in a change of 2.7% among films, against a bar of 2% and 22% for predicting no change", "least_change_taken_as_resolved": "4%"}, "mean coordination number": {"bar": "missed, with an error in a change of 13% (15% among films), against a bar of 10% and 69% for predicting no change", "least_change_taken_as_resolved": "17%"}}}, "atoms_in_the_cell": {"Al": 2, "Hf": 24, "O": 67, "Ta": 4, "Zr": 3}, "density_g_per_cm3": 8.478, "youngs_modulus_gpa": 147.948, "mean_coordination": 6.364, "mean_bond_length_angstrom": 2.087, "formation_energy_ev_per_atom": -3.6, "static_dielectric_constant": 17.802, "refractive_index": 2.071, "tauc_gap_ev": 5.058, "bulk_modulus_gpa": 134.259, "shear_modulus_gpa": 56.197, "electronic_dielectric_constant": 4.161, "hse06_gap_between_levels_at_gamma_ev": 4.774, "failures": [], "structure_from_the_learned_potential": {"cubic_cell_side_angstrom": 10.859, "positions_angstrom": {"Al": [[7.737, 7.268, 9.936], [6.462, 9.889, 8.709]], "Hf": [[1.873, 8.553, 10.226], [10.724, 5.948, 5.881], [2.278, 7.815, 7.118], [9.297, 10.333, 10.24], [6.766, 10.143, 5.331], [1.446, 7.886, 2.959], [4.507, 7.924, 4.06], [9.535, 2.876, 0.087], [3.019, 5.58, 9.161], [7.678, 1.066, 2.372], [4.322, 4.764, 6.263], [8.907, 1.374, 7.596], [10.312, 4.071, 2.902], [5.075, 7.75, 0.353], [0.634, 0.832, 2.948], [3.43, 10.751, 5.172], [2.312, 2.141, 0.453], [4.15, 10.462, 1.94], [1.334, 2.488, 5.861], [9.142, 8.612, 7.111], [7.183, 4.646, 1.428], [6.167, 1.491, 10.563], [4.22, 1.595, 7.885], [7.67, 6.33, 4.688]], "O": [[0.333, 2.366, 1.283], [2.511, 0.71, 6.969], [10.079, 1.474, 9.516], [7.759, 1.063, 5.958], [0.921, 7.685, 1.023], [10.846, 1.66, 7.027], [7.471, 6.013, 8.756], [2.461, 5.791, 7.21], [0.487, 2.728, 3.947], [8.31, 1.114, 0.42], [7.097, 4.946, 3.35], [4.777, 5.148, 8.254], [3.372, 7.597, 8.887], [2.078, 0.411, 1.588], [3.289, 8.818, 5.759], [3.072, 3.154, 6.665], [7.609, 3.517, 10.311], [10.636, 4.323, 10.029], [6.282, 8.527, 9.845], [2.856, 3.295, 2.353], [6.459, 1.873, 3.82], [5.138, 0.179, 9.127], [2.395, 1.551, 9.406], [2.57, 4.175, 10.72], [4.803, 3.62, 4.491], [7.432, 10.143, 3.371], [1.195, 6.598, 9.65], [3.69, 6.314, 0.171], [8.611, 8.715, 9.159], [9.36, 6.957, 10.626], [5.563, 2.919, 6.943], [8.854, 9.401, 5.282], [7.019, 9.285, 7.157], [3.154, 6.647, 2.746], [8.747, 2.918, 2.259], [9.528, 0.562, 3.08], [0.935, 5.234, 1.894], [6.566, 5.016, 6.024], [3.937, 1.127, 3.427], [6.065, 0.073, 1.263], [2.906, 9.246, 3.265], [6.413, 7.879, 4.795], [9.02, 9.479, 1.209], [5.061, 9.952, 4.189], [7.621, 0.42, 9.029], [0.224, 9.496, 3.228], [8.149, 3.227, 7.359], [1.613, 0.681, 4.669], [3.518, 9.226, 0.324], [9.941, 10.362, 7.866], [4.214, 1.586, 0.847], [0.478, 4.194, 6.329], [0.226, 7.713, 7.017], [4.121, 6.35, 5.197], [6.341, 2.69, 1.508], [1.817, 9.402, 8.32], [9.297, 4.939, 1.238], [0.459, 10.084, 10.267], [1.009, 6.846, 4.561], [4.892, 4.613, 1.839], [9.546, 5.07, 4.411], [5.227, 2.783, 9.368], [5.207, 8.423, 2.147], [8.853, 6.72, 6.312], [6.709, 6.416, 0.475], [8.828, 7.453, 3.313], [5.024, 0.421, 6.35]], "Ta": [[9.135, 9.268, 3.111], [3.052, 5.097, 1.621], [10.771, 5.935, 0.163], [4.795, 2.737, 2.827]], "Zr": [[6.846, 3.009, 5.492], [0.981, 0.381, 8.424], [6.719, 4.281, 8.481]]}}, "structure_relaxed_by_dft": {"cubic_cell_side_angstrom": 10.786, "positions_angstrom": {"Al": [[7.647, 7.244, 9.902], [6.413, 9.808, 8.636]], "Hf": [[1.899, 8.491, 10.089], [10.739, 5.854, 6.036], [2.297, 7.706, 6.939], [9.25, 10.278, 10.134], [6.729, 10.139, 5.284], [1.435, 7.767, 2.985], [4.459, 7.881, 4.115], [9.504, 2.888, 0.061], [2.85, 5.489, 9.053], [7.644, 1.034, 2.326], [4.309, 4.727, 6.179], [8.871, 1.402, 7.528], [10.259, 4.061, 2.914], [5.034, 7.649, 0.377], [0.642, 0.787, 2.901], [3.431, 10.746, 5.119], [2.31, 2.109, 0.431], [4.131, 10.337, 1.919], [1.325, 2.43, 5.786], [9.092, 8.547, 7.075], [7.168, 4.582, 1.453], [6.156, 1.462, 10.461], [4.218, 1.611, 7.814], [7.698, 6.26, 4.692]], "O": [[0.354, 2.337, 1.249], [2.527, 0.757, 6.885], [10.034, 1.512, 9.407], [7.758, 1.101, 5.861], [0.946, 7.655, 1.029], [10.774, 1.49, 6.877], [7.349, 6.019, 8.704], [2.047, 5.682, 7.206], [0.522, 2.686, 3.881], [8.275, 1.118, 0.378], [7.132, 4.739, 3.448], [4.628, 5.07, 8.174], [3.32, 7.457, 8.721], [2.096, 0.377, 1.549], [3.304, 8.868, 5.696], [3.043, 3.171, 6.581], [7.578, 3.551, 10.267], [10.59, 4.362, 9.984], [6.197, 8.48, 9.8], [2.839, 3.272, 2.33], [6.388, 1.821, 3.789], [5.1, 0.186, 9.055], [2.409, 1.555, 9.308], [2.519, 4.134, 10.666], [4.756, 3.674, 4.399], [7.374, 10.056, 3.334], [1.126, 6.601, 9.596], [3.553, 6.311, 0.158], [8.491, 8.671, 9.099], [9.26, 6.982, 10.604], [5.542, 2.919, 6.843], [8.81, 9.312, 5.225], [6.955, 9.226, 7.075], [3.193, 6.539, 2.855], [8.707, 2.905, 2.201], [9.47, 0.556, 3.073], [0.942, 5.276, 1.977], [6.48, 5.037, 6.011], [3.892, 1.118, 3.384], [6.042, 0.05, 1.229], [2.872, 9.139, 3.207], [6.364, 7.746, 4.742], [8.958, 9.446, 1.192], [5.037, 9.895, 4.121], [7.562, 0.437, 8.937], [0.234, 9.394, 3.201], [8.104, 3.247, 7.299], [1.573, 0.606, 4.627], [3.543, 9.166, 0.261], [9.852, 10.279, 7.877], [4.22, 1.609, 0.848], [0.301, 3.98, 6.332], [0.216, 7.723, 7.03], [3.868, 6.499, 5.507], [6.333, 2.646, 1.496], [1.878, 9.334, 8.186], [9.253, 4.954, 1.281], [0.488, 10.017, 10.169], [1.07, 6.84, 4.702], [4.902, 4.588, 1.784], [9.582, 5.073, 4.439], [5.221, 2.783, 9.294], [5.147, 8.341, 2.157], [8.83, 6.631, 6.331], [6.675, 6.36, 0.516], [8.771, 7.35, 3.239], [5.049, 0.444, 6.295]], "Ta": [[9.077, 9.18, 3.1], [3.042, 5.067, 1.621], [10.684, 5.982, 0.226], [4.775, 2.696, 2.763]], "Zr": [[6.853, 3.042, 5.383], [1.005, 0.348, 8.324], [6.64, 4.276, 8.403]]}}, "run_times": ["melt and quench on the learned potential PET-MAD-S 1.6 (with VASP's single points, to correct its pressure), 6 runs (99 to 102 atoms): 4,943 to 7,853 s each on 4 vCPUs (AMD EPYC, Intel Xeon).", "r²SCAN+rVV10 relaxation in VASP, 6 runs (99 to 102 atoms): 320 to 945 s each on 16 vCPUs (AMD EPYC, Intel Xeon).", "r²SCAN response to a field in VASP, 4 runs (99 to 102 atoms): 1,282 to 1,890 s each on 16 vCPUs (AMD EPYC).", "r²SCAN+rVV10 force constants in VASP, 4 runs (99 to 102 atoms): 524 to 730 s each on 16 vCPUs (AMD EPYC, Intel Xeon).", "r²SCAN+rVV10 elastic constants in VASP, 6 runs (99 to 102 atoms): 783 to 1,271 s each on 16 vCPUs (AMD EPYC, Intel Xeon).", "HSE06 levels in VASP, 4 runs (99 to 102 atoms): 215 to 386 s each on 16 vCPUs (AMD EPYC).", "r²SCAN optical spectrum in VASP, 4 runs (99 to 102 atoms): 585 to 739 s each on 16 vCPUs (AMD EPYC, Intel Xeon)."]}